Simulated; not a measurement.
{"formula": "ScCu6Au6", "space_group": "Immm", "property": "orbital make-up of the electronic states", "method": {"name": "r²SCAN, with Löwdin's projections of the states", "program": "our DFT code", "known_error": "In our tests on 61 crystals, our DFT code and VASP agreed within 0.05 eV on a centre and 1 point on a share nine times in ten, but another choice of orbitals often changes a share by 10 to 60% of itself, and typically moves a centre by 0.1 eV, or by 0.3 for an early metal's d and 0.7 for a metal's p."}, "notes": ["Our DFT code projects the states on free atoms' orbitals, made orthogonal by Löwdin's method, and our own script averages over energy, so counts and shares are approximate.", "A shell's centre is the mean energy of the middle 80% of its filled states, over all its element's atoms, and its marks are the means around their 10% and 90% points. Its count includes its share of the bonds, so a formally empty shell has one too.", "Energies are from the Fermi level, and states are counted down to −12 eV, or −17 for Sc 3d. A shell may have gaps between its marks, so its centre is a mean and needn't be a level. Weight in a distant band can pull a mark far out, and the centre too.", "Densities of states are of both spins, and are converged to about 5%, except beside narrow peaks and in dips. Those at the Fermi level are averaged over about 0.1 eV, so beside a steep edge they take in its tail.", "The d shell of Sc is wide enough to take in part of the neighbours' states, so its weight in the filled states and at the Fermi level can be too high.", "These states are calculated without spin–orbit coupling, which would split Au 5d."], "caution": "Some of these results are doubtful; see the notes after them.", "structure": {"cell": {"a": 5.063, "b": 8.817, "c": 8.857}, "sites": [["Sc", "2a", 0, 0, 0], ["Cu", "4j", 0.5, 0, 0.2431], ["Cu", "8k", 0.25, 0.25, 0.25], ["Au", "4g", 0, 0.3359, 0], ["Au", "4h", 0, 0.3272, 0.5], ["Au", "4i", 0, 0, 0.3315]], "relaxed_in": "r²SCAN", "starting_structure": "a calculated one from the Alexandria database"}, "values": {"filled_shells": {"Sc 3d": {"electrons_per_atom": 1.7, "centre_eV": -2.91, "lower_mark_eV": -6.2, "upper_mark_eV": -0.3}, "Cu 3d": {"electrons_per_atom": 9.8, "centre_eV": -2.75, "lower_mark_eV": -4.7, "upper_mark_eV": -1.8}, "Au 5d": {"electrons_per_atom": 9.7, "centre_eV": -4.81, "lower_mark_eV": -6.3, "upper_mark_eV": -2.5}}, "states_at_the_fermi_level_per_eV_per_atom": 0.36, "mean_states_per_eV_per_atom_in_ranges_from_the_fermi_level": {"−1.5 to 0 eV": 0.35, "−0.3 to 0 eV": 0.35, "0 to 0.3 eV": 0.34, "0 to 1.5 eV": 0.42}, "shares_at_the_fermi_level_percent": {"Sc 3d": 18, "Cu 3d": 16, "Au 5d": 11, "the rest": 55}, "states_at_the_fermi_level_per_eV_per_atom_of_its_element": {"Sc 3d": 0.82, "Cu 3d": 0.12, "Au 5d": 0.082}}, "ground_state": {"method": "r²SCAN", "program": "our DFT code", "energy_above_hull_meV_per_atom": 35, "magnetic_order": "none"}, "notes_on_the_results": {"notes": ["Within 1.5 eV of the Fermi level the density of states, per eV and atom and averaged over about 0.1 eV, is highest (0.50) at +0.55 eV. Within 1.5 eV of the Fermi level it is lowest (0.32) at −0.70 eV.", "The rest of the states lies in shells that aren't named, such as most elements' outer s, or in no orbital, as between the atoms. At the Fermi level it is so large that the named shells are a poor description. Most metals' empty p shells aren't projected on, so their neighbours' counts and shares take in part of that weight."]}, "run_times": {"this_property": ["Our DFT code, r²SCAN single point with density of states (13 atoms, 8×8×8 k-mesh, 15×15×15 k-mesh for the density of states): 58 s on 16 vCPUs (AMD EPYC)."]}}